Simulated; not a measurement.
{"formula": "C12H16N2O4", "space_group": "P-1", "property": "refractive index and optical absorption", "method": {"name": "r²SCAN+rVV10 by independent particles, moved to HSE06's gap, without excitons, local fields, phonons or spin–orbit coupling", "program": "dft", "known_error": "In our tests on three crystals of molecules or rare-gas atoms the refractive index was 6 to 9% too high, partly because their relaxed cells are denser than the measured ones."}, "notes": ["Local fields, which are strong in a molecule or a molecular ion, would lower the index most along its bonds, and can halve the birefringence, though they hardly changed a carbonate's.", "The onsets rest on HSE06's gap, which is too narrow in such crystals, and leave out excitons, which lower a real edge and so take back much of that error, or reverse it. In our two tests, that gap lay 0.3 and 0.4 eV above the measured edge of absorption.", "Coordinates of k are in the reciprocal axes of the conventional cell."], "caution": "Some of these results are doubtful; see the notes after them.", "structure": {"cell": {"a": 4.344, "b": 11.939, "c": 12.77, "alpha": 62.64, "beta": 79.52, "gamma": 83.4}, "sites": [["C", "2i", 0.0382, 0.2869, 0.1244], ["C", "2i", 0.0595, 0.5619, 0.6031], ["C", "2i", 0.1421, 0.5414, 0.2991], ["C", "2i", 0.1485, 0.8258, 0.8503], ["C", "2i", 0.189, 1.0002, 0.3399], ["C", "2i", 0.1998, 0.9853, 0.2349], ["C", "2i", 0.1833, 0.6075, 0.8686], ["C", "2i", 0.2838, 0.2602, 0.4779], ["C", "2i", 0.3497, 0.9196, 0.4302], ["C", "2i", 0.3888, 0.88, 0.2307], ["C", "2i", 0.4436, 0.1996, 0.677], ["C", "2i", 0.46, 0.1814, 0.5768], ["H", "2i", 0.0028, 0.6051, 0.23], ["H", "2i", 0.0533, 0.0506, 0.0763], ["H", "2i", 0.0558, 0.0793, 0.3467], ["H", "2i", 0.0546, 0.5291, 0.8784], ["H", "2i", 0.1806, 0.3182, 0.0366], ["H", "2i", 0.1506, 0.6188, 0.6364], ["H", "2i", 0.1987, 0.2587, 0.1896], ["H", "2i", 0.2336, 0.5965, 0.3344], ["H", "2i", 0.2525, 0.524, 0.5597], ["H", "2i", 0.2999, 0.8551, 0.7642], ["H", "2i", 0.3376, 0.5025, 0.2576], ["H", "2i", 0.3006, 0.7993, 0.9179], ["H", "2i", 0.2997, 0.2754, 0.6863], ["H", "2i", 0.3365, 0.6426, 0.7829], ["H", "2i", 0.333, 0.5706, 0.9384], ["H", "2i", 0.3353, 0.933, 0.5091], ["O", "2i", 0.1174, 0.3556, 0.4921], ["O", "2i", 0.2468, 0.913, 0.0536], ["O", "2i", 0.2873, 0.2409, 0.3919], ["O", "2i", 0.3991, 0.2326, 0.8725], ["N", "2i", 0.0417, 0.0665, 0.1481], ["N", "2i", 0.4152, 0.8516, 0.1323]], "relaxed_in": "r²SCAN+rVV10", "starting_structure": "a measured one from the Crystallography Open Database"}, "values": {"refractive_index_at_long_wavelengths": 1.8, "electronic_permittivity": 3.24, "refractive_index_at_589_nm": 1.92, "refractive_index_at_589_nm_by_polarisation": {"at 40° from a": 1.53, "at 37° from b": 2.07, "at 17° from c": 2.09}, "birefringence_at_long_wavelengths": 0.464, "birefringence_at_589_nm": 0.567, "abbe_number": null, "onset_of_direct_absorption_at_1_per_μm_eV": 2.68, "onset_above_band_gap_eV": 0.08, "onset_of_direct_absorption_at_10_per_μm_eV": 2.73, "direct_absorption_at_589_nm_per_μm": 0, "efficiency_of_an_ideal_solar_cell_0.5_μm_thick_by_direct_absorption_percent": 8.1}, "ground_state": {"method": "r²SCAN+rVV10", "program": "dft", "energy_above_hull_meV_per_atom": 249, "magnetic_order": "none"}, "notes_on_the_results": {"notes": ["Every transition is moved up by 0.71 eV, which makes the least direct gap 2.59 eV, as in HSE06. That is also its band gap.", "The transition across r²SCAN+rVV10's least direct gap, at the zone-boundary point k = (0.5, 0, 0.5), is forbidden or nearly so: its Kane energy 2|p|²/m is under 0.01 eV. The first transition at that point whose mean Kane energy is 1 eV or more lies 1.47 eV higher.", "Some polarisation reaches 1 per μm at 2.63 eV, but from 3.40 to 3.93 eV none does, and only at 4.21 eV do they all. The first polarisation lies at 47° from c and the last at 43° from a, 75° apart. In between, the strongest absorption falls back to 0.00 per μm, at 3.52 eV.", "Up to 10 eV, the mean ε₂, smoothed by 0.1 eV, has 7 peaks, of which the lowest in energy and the most prominent are 1.8 at 2.9 eV, 5.4 at 4.3 eV, 1.6 at 5.3 eV and 1.1 at 6.4 eV.", "The mean index rises by 0.1946 from 656 to 486 nm, for an Abbe number of 4.7, which doesn't count, since the crystal absorbs at or near those wavelengths.", "Sunlight (AM1.5G) offers 5.1 mA/cm² above the band gap of 2.59 eV, of which a film 500 nm thick on a mirror, with no reflection at its front, absorbs 3.8. With only the radiative loss of a perfect absorber with that gap, a film's efficiency would be 8.1%.", "A weaker band lies below the main absorption, and the onset at 1 per μm may be either's.", "The remaining notes are on the crystal's structure and ground state.", "Its volume ends 5% smaller than in the measured structure from which it began. The calculation leaves out thermal and zero-point expansion.", "In our tests on crystals of molecules, so narrow a gap in r²SCAN+rVV10 was typically 25 to 40% narrower than HSE06's, which may itself be too narrow."]}, "run_times": {"this_property": ["HSE06 single point with band energies (68 atoms, 20 k-points, bands at 4 k-points): 58 s on 32 vCPUs (Intel Xeon).", "r²SCAN+rVV10 single point with independent-particle optics (68 atoms, 40 k-points, 20-point k-mesh for the optics, 248 bands, k·p interpolation between the k-points): 49 s on 16 vCPUs (Intel Xeon).", "r²SCAN+rVV10 single point with independent-particle optics (68 atoms, 40 k-points, 1 k-point for the optics, 85 empty bands): 52 s on 16 vCPUs (AMD EPYC).", "Together these used 58 vCPU-minutes."]}}